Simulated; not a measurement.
{"formula": "NaAgS5", "space_group": "P2/c", "property": "band gap", "method": {"name": "HSE06, without phonons or spin–orbit coupling, but for the values that name the coupling", "program": "dft", "known_error": "In our tests on 80 compounds of Cu or Ag, HSE06 missed the measured gap by 0.35 eV on average, and was usually too narrow."}, "notes": ["Coordinates of k are in the reciprocal axes of the conventional cell."], "structure": {"cell": {"a": 8.542, "b": 4.35, "c": 10.455, "beta": 123.36}, "sites": [["Na", "2e", 0, 0.2079, 0.25], ["Ag", "2b", 0.5, 0.5, 0], ["S", "2f", 0.5, 0.8855, 0.25], ["S", "4g", 0.2077, 0.2818, 0.9385], ["S", "4g", 0.2683, 0.1656, 0.1528]], "relaxed_in": "r²SCAN+rVV10", "starting_structure": "a calculated one from the Alexandria database"}, "values": {"band_gap_eV": 2.3, "gap_type": "indirect", "valence_top_at": "zone-boundary point k = (0.5, 0, 0)", "conduction_bottom_at": "Γ", "least_direct_gap_eV": 2.33, "least_direct_gap_at": "Γ", "band_gap_with_spin_orbit_eV": 2.3}, "ground_state": {"method": "r²SCAN+rVV10", "program": "dft", "energy_above_hull_meV_per_atom": 60, "band_gap_eV": 1.48, "magnetic_order": "none"}, "notes_on_the_results": {"notes": ["Spin–orbit coupling doesn't change the gap in r²SCAN on this structure, and so is taken not to change HSE06's."]}, "run_times": {"this_property": ["HSE06 single point with band energies (14 atoms, 50 k-points, bands at 4 k-points): 32 s on 16 vCPUs (Intel Xeon).", "r²SCAN single point, 2 runs (14 atoms): 8 s (32 k-points) and 18 s (120 k-points) on 4 vCPUs (Intel Xeon).", "r²SCAN single point with band energies (14 atoms, 32 k-points, bands at 72 k-points): 11 s on 16 vCPUs (Intel Xeon).", "r²SCAN single point with band energies, 2 runs (14 atoms, 32 k-points): 11 s (bands at 20 k-points) and 13 s (bands at 10 k-points) on 4 vCPUs.", "r²SCAN+SOC single point with band energies (14 atoms, 32 k-points, with a search for the band edges over many further k-points): 12 s on 16 vCPUs (Intel Xeon).", "Together these used 18 vCPU-minutes.", "Of these, the runs added for a study of the band edges with spin–orbit coupling (methods run: r²SCAN, r²SCAN+SOC) used 9.5 vCPU-minutes.", "A calculation may also rest on runs that weren't added for it."]}}